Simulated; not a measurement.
{"formula": "Ce3Mn4Sn4", "space_group": "Immm", "property": "a calculation that gave no result", "of": {"calculation": "a slab", "settings": {"faces": 3, "most_electrons": 2100, "hybrid_electrons": 1200, "states": true, "thickness": 12, "hybrid": false}, "face": "(1 0 0)"}, "method": {"name": "a slab, for the crystal as relaxed in r²SCAN", "program": "dft"}, "notes": ["The remaining notes are on the crystal's structure and ground state.", "r²SCAN leaves the 4f electron of trivalent Ce at the Fermi level, which can make an insulator a metal. A partly filled 4f shell has several states in r²SCAN, and a calculation can end in one that is up to 0.1 eV per atom above the lowest.", "r²SCAN can give a metal moments that are too large, or that the real one lacks, and can choose the wrong order.", "r²SCAN's large moments on Mn made several metals' volumes over 5% too large in our tests."], "caution": "The crystal's structure or ground state is in some doubt; see the notes after the results.", "structure": {"cell": {"a": 4.642, "b": 7.511, "c": 15.168}, "sites": [["Ce", "2a", 0, 0, 0], ["Ce", "4j", 0.5, 0, 0.3744], ["Mn", "8l", 0, 0.3131, 0.326], ["Sn", "4h", 0, 0.197, 0.5], ["Sn", "4i", 0, 0, 0.2177]], "relaxed_in": "r²SCAN", "starting_structure": "a calculated one from the Open Quantum Materials Database"}, "notes_on_the_results": {"notes": ["The slab of (1 0 0) gave no values. A run needed more time or memory than it was given.", "The remaining notes are on the crystal's structure and ground state.", "The magnetic order is undecided, since the lowest states are too close to rank with confidence.", "In its magnetic order, a distortion shifts atoms by up to 0.01 Å, which is averaged out in the structure that is given.", "A further run with spin–orbit coupling ended with markedly other moments than the ground state's, which may or may not be the coupling's doing."]}, "run_times": {"this_calculation": ["The learned potential PET-OMat, first guess at the structure, which DFT may not use (22 atoms): 10 s on 4 vCPUs (AMD EPYC).", "The learned potential PET-OMat, screening and relaxations of candidate slabs, 3 runs (at most 96 atoms): from 57 s (1 face) to 9.9 min (13 faces) on 16 vCPUs (AMD EPYC), summing to 14 min.", "r²SCAN relaxation in a fixed cell, with its SCF unconverged, 7 runs (spin-polarised, cell with vacuum): from 16 min (22 atoms, 40 k-points) to 4.2 h (66 atoms, 15 k-points) on 16 vCPUs, summing to 10 h.", "r²SCAN relaxation in a fixed cell, out of memory, 3 runs (spin-polarised, cell with vacuum): from 5 s to 9 s (both of those: 44 atoms, 24 k-points) on 32 vCPUs (Intel Xeon), summing to 21 s.", "r²SCAN relaxation in a fixed cell (22 atoms, 40 k-points, spin-polarised, cell with vacuum, 18 steps): 2.0 h on 32 vCPUs (AMD EPYC).", "r²SCAN single point, with its SCF unconverged, 2 runs (22 atoms, spin-polarised): 13 min (480 k-points) and 64 min (96 k-points, cell with vacuum) on 16 vCPUs.", "r²SCAN single point, 2 runs (22 atoms, spin-polarised): 42 min (480 k-points) and 2.2 h (96 k-points, cell with vacuum) on 32 vCPUs (Intel Xeon).", "Together these used 343 vCPU-hours."], "relaxation_and_ground_state": ["r²SCAN single point (11 atoms, 48 k-points, spin-polarised): 98 s on 4 vCPUs (AMD EPYC).", "r²SCAN single point, 41 runs (spin-polarised): from 42 s (11 atoms, 200 k-points, light settings) to 11 min (22 atoms, 120 k-points, light settings) on 16 vCPUs (AMD EPYC), summing to 1.9 h.", "r²SCAN single point, 3 runs (22 atoms, spin-polarised): from 16 min (200 k-points) to 23 min (160 k-points) on 32 vCPUs (AMD EPYC), summing to 60 min.", "r²SCAN relaxation, 7 runs (spin-polarised): from 4.8 min (11 atoms, 160 k-points, 8 steps) to 52 min (22 atoms, 80 k-points, 5 steps) on 16 vCPUs, summing to 2.3 h.", "r²SCAN relaxation (22 atoms, 160 k-points, spin-polarised, 4 steps): 49 min on 32 vCPUs (AMD EPYC).", "r²SCAN relaxation, with its SCF unconverged (11 atoms, 135 k-points, spin-polarised): 2.6 min on 16 vCPUs (AMD EPYC).", "r²SCAN single point, with its SCF unconverged (22 atoms, 200 k-points, spin-polarised): 11 min on 16 vCPUs (AMD EPYC).", "r²SCAN single point with band energies, 3 runs (22 atoms, 200 k-points, bands at 98 k-points, spin-polarised): 8.3 to 8.8 min each on 16 vCPUs (AMD EPYC), summing to 26 min.", "r²SCAN single point with density of states (22 atoms, 32 k-points, 256-point k-mesh for the density of states, spin-polarised): 3.5 min on 16 vCPUs (AMD EPYC).", "r²SCAN+SOC single point with density of states (22 atoms, 32 k-points, 256-point k-mesh for the density of states): 43 min on 16 vCPUs (AMD EPYC).", "Together these used 149 vCPU-hours."]}}